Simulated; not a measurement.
{"material": "amorphous Ge₀.₇Ga₀.₃O₁.₈₅ on 4H-SiC", "family": "amorphous insulators on GaN and silicon carbide", "design": {"channel": "4H-SiC", "host": "Ge", "guest": "Ga", "share": 0.3, "nitrogen": 0}, "what": "one periodic stack of amorphous Ge₀.₇Ga₀.₃O₁.₈₅ and 4H-SiC(0001), with two interfaces", "formula": "Ga12C120Ge28H24O86Si120", "method": "Quenched from the melt with the learned potential PET-MAD, and partly relaxed in r²SCAN with the channel's inner planes held. The barriers use this stack's line-up, HSE06 edges for the channel, and dielectric-dependent PBE0 edges for the vibrating glass. The channel is two mirrored halves, whose backs are capped with hydrogen and face each other across a gap.", "check_against_measurements": {"summary": "Barriers for holes were compared with 18 photoemission values from three groups, mostly of simple oxides on GaN. A change of insulator within one group's values was 0.63 eV off, against 1.03 eV for predicting no change, but among the metal oxides alone it was hardly better than predicting no change. Barriers for electrons failed the same check (1.6 eV off, no better than no change), and oxynitrides, the interface's own dipole and the other properties are unchecked.", "properties": {"barrier for holes": {"bar": "missed, with an error in a change of 0.63 eV, where 0.5 was allowed and predicting no change gives 1.03", "least_change_taken_as_resolved": "0.65 eV"}}, "failed": {"barrier for electrons": "an error in a change of 1.63 eV, against a bar of 0.50 and 1.60 for predicting no change"}}, "known_limit": "Against 12 measured cases on GaN and SiC, ten of this method's conduction edges were within about 0.8 eV, as often high as low. MgO's was about 3 eV too low, and that of an oxide of Al and Ti 1.5 eV too high. So a change in the barrier for electrons between insulators was no better than predicting none.", "caveats": ["By our own rule, a cell is partly crystallised if its cations' strongest Bragg peak is over half a perfect crystal's. Glassy ones have 0.15 to 0.4 of it, and some lie between.", "The hybrid's gaps of these glasses can miss those of real films by about 2 eV either way. Silica's is 9.9 eV against a measured 8.9 (Afanas'ev and Stesmans, 2000), and MgO's barriers on GaN are 2.3 eV for holes and 0.1 for electrons, against a measured 1.2 and 2.8 (Supardan and colleagues, 2019)."], "quench_ps": 14.1, "partly_crystallised": false, "strongest_bragg_peak_of_the_cations": 0.235, "barriers_ev": {"electrons": -1.007, "holes": 4.002}, "r2scan_gap_at_one_k_point_ev": 1.092, "largest_force_left_ev_angstrom": 0.052, "structure_from_learned_potential": {"lattice_angstrom": [[9.228, 5.328, 0.0], [-9.228, 5.328, 0.0], [0.0, 0.0, 47.667]], "sites_fractional": [["Si", 0.0018, 0.4983, 0.5751], ["Si", 0.166, 0.8321, 0.5751], ["Si", 0.0033, 0.0011, 0.5748], ["Si", 0.1645, 0.3321, 0.5749], ["Si", 0.3316, 0.6713, 0.5766], ["Si", 0.3333, 0.1707, 0.5754], ["Si", 0.5013, 0.5041, 0.5744], ["Si", 0.6679, 0.8341, 0.5752], ["Si", 0.5026, 0.0036, 0.5748], ["Si", 0.6685, 0.3354, 0.5744], ["Si", 0.8386, 0.6721, 0.5769], ["Si", 0.8333, 0.1667, 0.5749], ["C", 0.1667, 0.6675, 0.5618], ["C", 0.333, 0.002, 0.5627], ["C", 0.1682, 0.1693, 0.5614], ["C", 0.3314, 0.5027, 0.5628], ["C", 0.4995, 0.8343, 0.5622], ["C", 0.5005, 0.3352, 0.5618], ["C", 0.67, 0.6681, 0.562], ["C", 0.8352, 0.0009, 0.5619], ["C", 0.6678, 0.1683, 0.5613], ["C", 0.836, 0.5033, 0.5625], ["C", 0.0025, 0.8348, 0.5615], ["C", 0.0004, 0.3325, 0.5613], ["Si", 0.1667, 0.6668, 0.5223], ["Si", 0.3329, 0.0003, 0.5226], ["Si", 0.1668, 0.1672, 0.5221], ["Si", 0.3326, 0.5008, 0.5226], ["Si", 0.4996, 0.8332, 0.5226], ["Si", 0.5, 0.3335, 0.5223], ["Si", 0.6677, 0.6669, 0.5225], ["Si", 0.8336, 0.0001, 0.5225], ["Si", 0.6669, 0.1667, 0.5221], ["Si", 0.8339, 0.501, 0.5227], ["Si", 0.0001, 0.8332, 0.5223], ["Si", 0.0001, 0.333, 0.5221], ["C", 0.1667, 0.5, 0.509], ["C", 0.3333, 0.8333, 0.509], ["C", 0.1667, 1.0, 0.509], ["C", 0.3333, 0.3333, 0.509], ["C", 0.5, 0.6667, 0.509], ["C", 0.5, 0.1667, 0.509], ["C", 0.6667, 0.5, 0.509], ["C", 0.8333, 0.8333, 0.509], ["C", 0.6667, 1.0, 0.509], ["C", 0.8333, 0.3333, 0.509], ["C", 0.0, 0.6667, 0.509], ["C", 0.0, 0.1667, 0.509], ["Si", 0.1667, 0.5, 0.4693], ["Si", 0.3333, 0.8333, 0.4693], ["Si", 0.1667, 1.0, 0.4693], ["Si", 0.3333, 0.3333, 0.4693], ["Si", 0.5, 0.6667, 0.4693], ["Si", 0.5, 0.1667, 0.4693], ["Si", 0.6667, 0.5, 0.4693], ["Si", 0.8333, 0.8333, 0.4693], ["Si", 0.6667, 1.0, 0.4693], ["Si", 0.8333, 0.3333, 0.4693], ["Si", 0.0, 0.6667, 0.4693], ["Si", 0.0, 0.1667, 0.4693], ["C", 0.1667, 0.6667, 0.456], ["C", 0.3333, 0.0, 0.456], ["C", 0.1667, 0.1667, 0.456], ["C", 0.3333, 0.5, 0.456], ["C", 0.5, 0.8333, 0.456], ["C", 0.5, 0.3333, 0.456], ["C", 0.6667, 0.6667, 0.456], ["C", 0.8333, 0.0, 0.456], ["C", 0.6667, 0.1667, 0.456], ["C", 0.8333, 0.5, 0.456], ["C", 0.0, 0.8333, 0.456], ["C", 0.0, 0.3333, 0.456], ["Si", 0.1667, 0.6667, 0.4164], ["Si", 0.3333, 0.0, 0.4164], ["Si", 0.1667, 0.1667, 0.4164], ["Si", 0.3333, 0.5, 0.4164], ["Si", 0.5, 0.8333, 0.4164], ["Si", 0.5, 0.3333, 0.4164], ["Si", 0.6667, 0.6667, 0.4164], ["Si", 0.8333, 0.0, 0.4164], ["Si", 0.6667, 0.1667, 0.4164], ["Si", 0.8333, 0.5, 0.4164], ["Si", 0.0, 0.8333, 0.4164], ["Si", 0.0, 0.3333, 0.4164], ["C", 1.0, 0.5, 0.4033], ["C", 0.1667, 0.8333, 0.4033], ["C", 0.0, 0.0, 0.4033], ["C", 0.1667, 0.3333, 0.4033], ["C", 0.3333, 0.6667, 0.4033], ["C", 0.3333, 0.1667, 0.4033], ["C", 0.5, 0.5, 0.4033], ["C", 0.6667, 0.8333, 0.4033], ["C", 0.5, 1.0, 0.4033], ["C", 0.6667, 0.3333, 0.4033], ["C", 0.8333, 0.6667, 0.4033], ["C", 0.8333, 0.1667, 0.4033], ["Si", 1.0, 0.5, 0.3636], ["Si", 0.1667, 0.8333, 0.3636], ["Si", 0.0, 0.0, 0.3636], ["Si", 0.1667, 0.3333, 0.3636], ["Si", 0.3333, 0.6667, 0.3636], ["Si", 0.3333, 0.1667, 0.3636], ["Si", 0.5, 0.5, 0.3636], ["Si", 0.6667, 0.8333, 0.3636], ["Si", 0.5, 1.0, 0.3636], ["Si", 0.6667, 0.3333, 0.3636], ["Si", 0.8333, 0.6667, 0.3636], ["Si", 0.8333, 0.1667, 0.3636], ["C", 0.1667, 0.6667, 0.3504], ["C", 0.3333, 0.0, 0.3504], ["C", 0.1667, 0.1667, 0.3504], ["C", 0.3333, 0.5, 0.3504], ["C", 0.5, 0.8333, 0.3504], ["C", 0.5, 0.3333, 0.3504], ["C", 0.6667, 0.6667, 0.3504], ["C", 0.8333, 0.0, 0.3504], ["C", 0.6667, 0.1667, 0.3504], ["C", 0.8333, 0.5, 0.3504], ["C", 0.0, 0.8333, 0.3504], ["C", 0.0, 0.3333, 0.3504], ["H", 0.1667, 0.6667, 0.3279], ["H", 0.3333, 0.0, 0.3279], ["H", 0.1667, 0.1667, 0.3279], ["H", 0.3333, 0.5, 0.3279], ["H", 0.5, 0.8333, 0.3279], ["H", 0.5, 0.3333, 0.3279], ["H", 0.6667, 0.6667, 0.3279], ["H", 0.8333, 0.0, 0.3279], ["H", 0.6667, 0.1667, 0.3279], ["H", 0.8333, 0.5, 0.3279], ["H", 0.0, 0.8333, 0.3279], ["H", 0.0, 0.3333, 0.3279], ["Si", 0.999, 0.5045, 0.0], ["Si", 0.164, 0.8348, 0.9998], ["Si", 0.0041, 0.9994, 0.9999], ["Si", 0.1619, 0.3319, 0.0006], ["Si", 0.3364, 0.6707, 0.9993], ["Si", 0.3352, 0.1743, 0.0], ["Si", 0.5022, 0.5001, 0.9993], ["Si", 0.6669, 0.836, 0.9998], ["Si", 0.5013, 0.0027, 0.0006], ["Si", 0.6698, 0.3339, 0.9996], ["Si", 0.8318, 0.6659, 0.0014], ["Si", 0.8334, 0.1702, 0.9991], ["C", 0.1684, 0.6695, 0.0124], ["C", 0.3323, 0.0033, 0.0121], ["C", 0.1667, 0.168, 0.0137], ["C", 0.3335, 0.5009, 0.012], ["C", 0.5005, 0.8352, 0.0139], ["C", 0.503, 0.3359, 0.0132], ["C", 0.6654, 0.6682, 0.0129], ["C", 0.8364, 0.0024, 0.0119], ["C", 0.6668, 0.1672, 0.0137], ["C", 0.8335, 0.5009, 0.0142], ["C", 0.9992, 0.8331, 0.0141], ["C", 0.9989, 0.3375, 0.0132], ["Si", 0.167, 0.6671, 0.0524], ["Si", 0.333, 0.0007, 0.0524], ["Si", 0.1666, 0.1668, 0.0529], ["Si", 0.3336, 0.5004, 0.0522], ["Si", 0.5002, 0.8336, 0.0529], ["Si", 0.5007, 0.3338, 0.0527], ["Si", 0.6661, 0.6668, 0.0526], ["Si", 0.8339, 0.0005, 0.0522], ["Si", 0.6668, 0.1668, 0.0528], ["Si", 0.8333, 0.4997, 0.0531], ["Si", 0.9999, 0.8334, 0.0531], ["Si", 0.9994, 0.3341, 0.0527], ["C", 0.1667, 0.5, 0.0659], ["C", 0.3333, 0.8333, 0.0659], ["C", 0.1667, 1.0, 0.0659], ["C", 0.3333, 0.3333, 0.0659], ["C", 0.5, 0.6667, 0.0659], ["C", 0.5, 0.1667, 0.0659], ["C", 0.6667, 0.5, 0.0659], ["C", 0.8333, 0.8333, 0.0659], ["C", 0.6667, 1.0, 0.0659], ["C", 0.8333, 0.3333, 0.0659], ["C", 0.0, 0.6667, 0.0659], ["C", 0.0, 0.1667, 0.0659], ["Si", 0.1667, 0.5, 0.1056], ["Si", 0.3333, 0.8333, 0.1056], ["Si", 0.1667, 1.0, 0.1056], ["Si", 0.3333, 0.3333, 0.1056], ["Si", 0.5, 0.6667, 0.1056], ["Si", 0.5, 0.1667, 0.1056], ["Si", 0.6667, 0.5, 0.1056], ["Si", 0.8333, 0.8333, 0.1056], ["Si", 0.6667, 1.0, 0.1056], ["Si", 0.8333, 0.3333, 0.1056], ["Si", 0.0, 0.6667, 0.1056], ["Si", 0.0, 0.1667, 0.1056], ["C", 0.1667, 0.6667, 0.1189], ["C", 0.3333, 0.0, 0.1189], ["C", 0.1667, 0.1667, 0.1189], ["C", 0.3333, 0.5, 0.1189], ["C", 0.5, 0.8333, 0.1189], ["C", 0.5, 0.3333, 0.1189], ["C", 0.6667, 0.6667, 0.1189], ["C", 0.8333, 0.0, 0.1189], ["C", 0.6667, 0.1667, 0.1189], ["C", 0.8333, 0.5, 0.1189], ["C", 0.0, 0.8333, 0.1189], ["C", 0.0, 0.3333, 0.1189], ["Si", 0.1667, 0.6667, 0.1585], ["Si", 0.3333, 0.0, 0.1585], ["Si", 0.1667, 0.1667, 0.1585], ["Si", 0.3333, 0.5, 0.1585], ["Si", 0.5, 0.8333, 0.1585], ["Si", 0.5, 0.3333, 0.1585], ["Si", 0.6667, 0.6667, 0.1585], ["Si", 0.8333, 0.0, 0.1585], ["Si", 0.6667, 0.1667, 0.1585], ["Si", 0.8333, 0.5, 0.1585], ["Si", 0.0, 0.8333, 0.1585], ["Si", 0.0, 0.3333, 0.1585], ["C", 1.0, 0.5, 0.1716], ["C", 0.1667, 0.8333, 0.1716], ["C", 0.0, 0.0, 0.1716], ["C", 0.1667, 0.3333, 0.1716], ["C", 0.3333, 0.6667, 0.1716], ["C", 0.3333, 0.1667, 0.1716], ["C", 0.5, 0.5, 0.1716], ["C", 0.6667, 0.8333, 0.1716], ["C", 0.5, 1.0, 0.1716], ["C", 0.6667, 0.3333, 0.1716], ["C", 0.8333, 0.6667, 0.1716], ["C", 0.8333, 0.1667, 0.1716], ["Si", 1.0, 0.5, 0.2113], ["Si", 0.1667, 0.8333, 0.2113], ["Si", 0.0, 0.0, 0.2113], ["Si", 0.1667, 0.3333, 0.2113], ["Si", 0.3333, 0.6667, 0.2113], ["Si", 0.3333, 0.1667, 0.2113], ["Si", 0.5, 0.5, 0.2113], ["Si", 0.6667, 0.8333, 0.2113], ["Si", 0.5, 1.0, 0.2113], ["Si", 0.6667, 0.3333, 0.2113], ["Si", 0.8333, 0.6667, 0.2113], ["Si", 0.8333, 0.1667, 0.2113], ["C", 0.1667, 0.6667, 0.2245], ["C", 0.3333, 0.0, 0.2245], ["C", 0.1667, 0.1667, 0.2245], ["C", 0.3333, 0.5, 0.2245], ["C", 0.5, 0.8333, 0.2245], ["C", 0.5, 0.3333, 0.2245], ["C", 0.6667, 0.6667, 0.2245], ["C", 0.8333, 0.0, 0.2245], ["C", 0.6667, 0.1667, 0.2245], ["C", 0.8333, 0.5, 0.2245], ["C", 0.0, 0.8333, 0.2245], ["C", 0.0, 0.3333, 0.2245], ["H", 0.1667, 0.6667, 0.247], ["H", 0.3333, 0.0, 0.247], ["H", 0.1667, 0.1667, 0.247], ["H", 0.3333, 0.5, 0.247], ["H", 0.5, 0.8333, 0.247], ["H", 0.5, 0.3333, 0.247], ["H", 0.6667, 0.6667, 0.247], ["H", 0.8333, 0.0, 0.247], ["H", 0.6667, 0.1667, 0.247], ["H", 0.8333, 0.5, 0.247], ["H", 0.0, 0.8333, 0.247], ["H", 0.0, 0.3333, 0.247], ["O", 0.1496, 0.3148, 0.6106], ["O", 0.6657, 0.0072, 0.6575], ["O", 0.9564, 0.4362, 0.7074], ["O", 0.5963, 0.1008, 0.7062], ["O", 0.9937, 0.7808, 0.9218], ["Ga", 0.6729, 0.8502, 0.6454], ["O", 0.5323, 0.6797, 0.66], ["O", 0.6582, 0.5089, 0.6516], ["O", 0.4888, 0.7821, 0.7116], ["O", 0.0074, 0.9247, 0.8746], ["O", 0.5017, 0.9938, 0.9662], ["Ga", 0.8921, 0.2246, 0.8834], ["O", 0.1578, 0.8196, 0.6104], ["O", 0.0764, 0.1022, 0.9178], ["Ga", 0.966, 0.2795, 0.6998], ["O", 0.1792, 0.8189, 0.7186], ["Ge", 0.5057, 0.5249, 0.6441], ["Ge", 0.5636, 0.9536, 0.7263], ["Ge", 0.6071, 0.0316, 0.8953], ["O", 0.3024, 0.3726, 0.9215], ["Ga", 0.9634, 0.3246, 0.6296], ["O", 0.9893, 0.2384, 0.6623], ["O", 0.4291, 0.1263, 0.8053], ["O", 0.9117, 0.7753, 0.8249], ["O", 0.8934, 0.6364, 0.6922], ["O", 0.9895, 0.5144, 0.965], ["O", 0.7187, 0.2019, 0.9111], ["O", 0.016, 0.49, 0.6088], ["Ge", 0.1474, 0.5144, 0.7814], ["Ge", 0.5245, 0.024, 0.6447], ["O", 0.7825, 0.5255, 0.7505], ["O", 0.0132, 0.6497, 0.8632], ["Ge", 0.1334, 0.1947, 0.782], ["Ge", 0.2668, 0.3488, 0.7373], ["O", 0.9939, 0.3198, 0.9176], ["O", 0.8277, 0.6599, 0.9674], ["Ge", 0.2323, 0.743, 0.6347], ["O", 0.6787, 0.3341, 0.966], ["O", 0.7076, 0.2088, 0.7811], ["Ga", 0.8954, 0.978, 0.7349], ["O", 0.5405, 0.189, 0.6568], ["O", 0.4887, 0.5037, 0.608], ["O", 0.8539, 0.8361, 0.7608], ["Ge", 0.1657, 0.9382, 0.6935], ["Ge", 0.7024, 0.7734, 0.7833], ["O", 0.5086, 0.4936, 0.9647], ["O", 0.6494, 0.612, 0.8031], ["O", 0.2269, 0.3981, 0.7745], ["O", 0.14, 0.1039, 0.658], ["O", 0.6319, 0.3804, 0.6977], ["Ge", 0.1195, 0.2809, 0.9317], ["Ge", 0.7468, 0.5449, 0.7157], ["Ga", 0.8349, 0.5016, 0.8826], ["Ge", 0.0389, 0.8196, 0.8516], ["O", 0.2431, 0.1914, 0.7548], ["Ge", 0.7656, 0.5963, 0.8262], ["O", 0.3338, 0.1913, 0.9657], ["O", 0.2708, 0.0062, 0.9217], ["O", 0.6687, 0.3316, 0.6081], ["Ga", 0.9852, 0.8506, 0.6321], ["O", 0.848, 0.3949, 0.6543], ["O", 0.8361, 0.1821, 0.9655], ["Ga", 0.7725, 0.0763, 0.7817], ["O", 0.8452, 0.4943, 0.8109], ["O", 0.6961, 0.6802, 0.7135], ["O", 0.5397, 0.6944, 0.7633], ["Ga", 0.8178, 0.4145, 0.7737], ["O", 0.514, 0.2521, 0.7448], ["O", 0.5, 0.0099, 0.6086], ["O", 0.7121, 0.9175, 0.8034], ["Ga", 0.9911, 0.5029, 0.8363], ["Ge", 0.5056, 0.845, 0.9509], ["Ge", 0.5089, 0.2052, 0.7094], ["O", 0.8666, 0.0743, 0.7033], ["O", 0.322, 0.6825, 0.6112], ["Ge", 0.2459, 0.0114, 0.8074], ["O", 0.6658, 0.8297, 0.6083], ["Ge", 0.6722, 0.3592, 0.6437], ["O", 0.6531, 0.836, 0.9655], ["O", 0.3518, 0.6891, 0.9647], ["O", 0.1765, 0.9006, 0.777], ["Ge", 0.9451, 0.6364, 0.9453], ["O", 0.4725, 0.0576, 0.8796], ["O", 0.0485, 0.2224, 0.8662], ["O", 0.1269, 0.2952, 0.7155], ["O", 0.8602, 0.8953, 0.6562], ["O", 0.0276, 0.9766, 0.7056], ["O", 0.8347, 0.1723, 0.6088], ["O", 0.1418, 0.8255, 0.9655], ["O", 0.3277, 0.1055, 0.6989], ["Ge", 0.9693, 0.54, 0.678], ["O", 0.1307, 0.6006, 0.6592], ["Ge", 0.1078, 0.9459, 0.9399], ["O", 0.2115, 0.9052, 0.837], ["Ge", 0.9724, 0.0583, 0.6742], ["O", 0.7111, 0.5284, 0.86], ["O", 0.0984, 0.84, 0.6621], ["Ge", 0.2445, 0.8303, 0.7523], ["O", 0.4229, 0.4767, 0.7221], ["O", 0.9608, 0.1302, 0.7683], ["O", 0.2891, 0.1732, 0.8727], ["O", 0.0254, 0.0053, 0.6085], ["O", 0.1505, 0.537, 0.8175], ["Ga", 0.8068, 0.3069, 0.9428], ["Ge", 0.4226, 0.3434, 0.9425], ["O", 0.8828, 0.3738, 0.8638], ["Ge", 0.538, 0.6626, 0.7275], ["O", 0.7422, 0.0402, 0.8741], ["Ge", 0.3878, 0.1364, 0.8976], ["O", 0.2449, 0.6729, 0.7621], ["O", 0.5073, 0.2954, 0.9165], ["O", 0.44, 0.9554, 0.7532], ["O", 0.3619, 0.8775, 0.6569], ["O", 0.5171, 0.869, 0.9151], ["O", 0.021, 0.9967, 0.9658], ["O", 0.3302, 0.1826, 0.61], ["O", 0.1518, 0.1114, 0.8114], ["O", 0.3468, 0.3727, 0.6556], ["Ga", 0.514, 0.1412, 0.7724], ["O", 0.8572, 0.6907, 0.6108], ["Ge", 0.1064, 0.1123, 0.8797], ["Ge", 0.2331, 0.2357, 0.6321], ["O", 0.1479, 0.3223, 0.967], ["O", 0.7128, 0.9868, 0.7464], ["O", 0.979, 0.4041, 0.7681], ["O", 0.8514, 0.4913, 0.9204]]}, "structure_after_r2scan": {"lattice_angstrom": [[9.228, 5.328, 0.0], [-9.228, 5.328, 0.0], [0.0, 0.0, 47.667]], "sites_fractional": [["Si", 0.0011, 0.4966, 0.5749], ["Si", 0.1646, 0.8293, 0.5746], ["Si", 0.0023, 0.9992, 0.5746], ["Si", 0.1632, 0.3295, 0.5743], ["Si", 0.3311, 0.6685, 0.576], ["Si", 0.3326, 0.1676, 0.5748], ["Si", 0.5001, 0.501, 0.5741], ["Si", 0.6663, 0.8314, 0.5747], ["Si", 0.5013, 0.0006, 0.5745], ["Si", 0.6666, 0.3324, 0.5742], ["Si", 0.8355, 0.6686, 0.5764], ["Si", 0.8312, 0.1641, 0.5747], ["C", 0.1657, 0.6653, 0.5616], ["C", 0.332, 0.9992, 0.5627], ["C", 0.1672, 0.1669, 0.5613], ["C", 0.3306, 0.5002, 0.5628], ["C", 0.4988, 0.8324, 0.562], ["C", 0.4996, 0.3329, 0.5617], ["C", 0.6679, 0.6655, 0.5618], ["C", 0.8342, 0.9988, 0.562], ["C", 0.6661, 0.1659, 0.5613], ["C", 0.8345, 0.5004, 0.5627], ["C", 0.0009, 0.8325, 0.5617], ["C", 0.999, 0.3305, 0.5613], ["Si", 0.1665, 0.6664, 0.5221], ["Si", 0.3328, 0.9998, 0.5224], ["Si", 0.1667, 0.1668, 0.5219], ["Si", 0.3324, 0.5003, 0.5224], ["Si", 0.4995, 0.8329, 0.5223], ["Si", 0.4999, 0.3331, 0.5221], ["Si", 0.6674, 0.6663, 0.5223], ["Si", 0.8336, 0.9998, 0.5223], ["Si", 0.6666, 0.1663, 0.522], ["Si", 0.8336, 0.5005, 0.5226], ["Si", 0.9999, 0.8329, 0.5222], ["Si", 0.9998, 0.3327, 0.5219], ["C", 0.1667, 0.5, 0.509], ["C", 0.3333, 0.8333, 0.509], ["C", 0.1667, 1.0, 0.509], ["C", 0.3333, 0.3333, 0.509], ["C", 0.5, 0.6667, 0.509], ["C", 0.5, 0.1667, 0.509], ["C", 0.6667, 0.5, 0.509], ["C", 0.8333, 0.8333, 0.509], ["C", 0.6667, 1.0, 0.509], ["C", 0.8333, 0.3333, 0.509], ["C", 0.0, 0.6667, 0.509], ["C", 0.0, 0.1667, 0.509], ["Si", 0.1667, 0.5, 0.4693], ["Si", 0.3333, 0.8333, 0.4693], ["Si", 0.1667, 1.0, 0.4693], ["Si", 0.3333, 0.3333, 0.4693], ["Si", 0.5, 0.6667, 0.4693], ["Si", 0.5, 0.1667, 0.4693], ["Si", 0.6667, 0.5, 0.4693], ["Si", 0.8333, 0.8333, 0.4693], ["Si", 0.6667, 1.0, 0.4693], ["Si", 0.8333, 0.3333, 0.4693], ["Si", 0.0, 0.6667, 0.4693], ["Si", 0.0, 0.1667, 0.4693], ["C", 0.1667, 0.6667, 0.456], ["C", 0.3333, 0.0, 0.456], ["C", 0.1667, 0.1667, 0.456], ["C", 0.3333, 0.5, 0.456], ["C", 0.5, 0.8333, 0.456], ["C", 0.5, 0.3333, 0.456], ["C", 0.6667, 0.6667, 0.456], ["C", 0.8333, 0.0, 0.456], ["C", 0.6667, 0.1667, 0.456], ["C", 0.8333, 0.5, 0.456], ["C", 0.0, 0.8333, 0.456], ["C", 0.0, 0.3333, 0.456], ["Si", 0.1667, 0.6667, 0.4164], ["Si", 0.3333, 0.0, 0.4164], ["Si", 0.1667, 0.1667, 0.4164], ["Si", 0.3333, 0.5, 0.4164], ["Si", 0.5, 0.8333, 0.4164], ["Si", 0.5, 0.3333, 0.4164], ["Si", 0.6667, 0.6667, 0.4164], ["Si", 0.8333, 0.0, 0.4164], ["Si", 0.6667, 0.1667, 0.4164], ["Si", 0.8333, 0.5, 0.4164], ["Si", 0.0, 0.8333, 0.4164], ["Si", 0.0, 0.3333, 0.4164], ["C", 1.0, 0.5, 0.4033], ["C", 0.1667, 0.8333, 0.4033], ["C", 0.0, 0.0, 0.4033], ["C", 0.1667, 0.3333, 0.4033], ["C", 0.3333, 0.6667, 0.4033], ["C", 0.3333, 0.1667, 0.4033], ["C", 0.5, 0.5, 0.4033], ["C", 0.6667, 0.8333, 0.4033], ["C", 0.5, 1.0, 0.4033], ["C", 0.6667, 0.3333, 0.4033], ["C", 0.8333, 0.6667, 0.4033], ["C", 0.8333, 0.1667, 0.4033], ["Si", 1.0, 0.5, 0.3636], ["Si", 0.1667, 0.8333, 0.3636], ["Si", 0.0, 0.0, 0.3636], ["Si", 0.1667, 0.3333, 0.3636], ["Si", 0.3333, 0.6667, 0.3636], ["Si", 0.3333, 0.1667, 0.3636], ["Si", 0.5, 0.5, 0.3636], ["Si", 0.6667, 0.8333, 0.3636], ["Si", 0.5, 1.0, 0.3636], ["Si", 0.6667, 0.3333, 0.3636], ["Si", 0.8333, 0.6667, 0.3636], ["Si", 0.8333, 0.1667, 0.3636], ["C", 0.1667, 0.6667, 0.3504], ["C", 0.3333, 0.0, 0.3504], ["C", 0.1667, 0.1667, 0.3504], ["C", 0.3333, 0.5, 0.3504], ["C", 0.5, 0.8333, 0.3504], ["C", 0.5, 0.3333, 0.3504], ["C", 0.6667, 0.6667, 0.3504], ["C", 0.8333, 0.0, 0.3504], ["C", 0.6667, 0.1667, 0.3504], ["C", 0.8333, 0.5, 0.3504], ["C", 0.0, 0.8333, 0.3504], ["C", 0.0, 0.3333, 0.3504], ["H", 0.1667, 0.6667, 0.3279], ["H", 0.3333, 0.0, 0.3279], ["H", 0.1667, 0.1667, 0.3279], ["H", 0.3333, 0.5, 0.3279], ["H", 0.5, 0.8333, 0.3279], ["H", 0.5, 0.3333, 0.3279], ["H", 0.6667, 0.6667, 0.3279], ["H", 0.8333, 0.0, 0.3279], ["H", 0.6667, 0.1667, 0.3279], ["H", 0.8333, 0.5, 0.3279], ["H", 0.0, 0.8333, 0.3279], ["H", 0.0, 0.3333, 0.3279], ["Si", 0.9985, 0.5027, 0.0002], ["Si", 0.1649, 0.8337, 0.0004], ["Si", 0.0038, 0.9977, 0.9997], ["Si", 0.1616, 0.3301, 0.0003], ["Si", 0.335, 0.6684, 0.9995], ["Si", 0.3345, 0.1715, 0.0003], ["Si", 0.5012, 0.4984, 0.9993], ["Si", 0.6665, 0.8345, 0.9998], ["Si", 0.5007, 0.0014, 0.0007], ["Si", 0.6672, 0.3321, 0.0001], ["Si", 0.8313, 0.6646, 0.0013], ["Si", 0.8331, 0.1688, 0.9991], ["C", 0.1677, 0.6676, 0.0125], ["C", 0.3327, 0.0021, 0.0124], ["C", 0.1662, 0.1665, 0.0134], ["C", 0.3327, 0.4991, 0.0117], ["C", 0.5001, 0.8339, 0.0138], ["C", 0.5016, 0.3343, 0.0133], ["C", 0.665, 0.6669, 0.0126], ["C", 0.8362, 0.0011, 0.0116], ["C", 0.6666, 0.1661, 0.0135], ["C", 0.8325, 0.4993, 0.0139], ["C", 0.9988, 0.8316, 0.014], ["C", 0.9989, 0.3358, 0.013], ["Si", 0.1668, 0.6666, 0.0526], ["Si", 0.3332, 0.0006, 0.0526], ["Si", 0.1664, 0.1664, 0.0528], ["Si", 0.3333, 0.4999, 0.0522], ["Si", 0.5001, 0.8334, 0.0529], ["Si", 0.5003, 0.3335, 0.0528], ["Si", 0.666, 0.6665, 0.0526], ["Si", 0.8339, 0.0003, 0.0521], ["Si", 0.6667, 0.1665, 0.0528], ["Si", 0.8331, 0.4995, 0.0531], ["Si", 0.9997, 0.8331, 0.0531], ["Si", 0.9994, 0.3339, 0.0526], ["C", 0.1667, 0.5, 0.0659], ["C", 0.3333, 0.8333, 0.0659], ["C", 0.1667, 1.0, 0.0659], ["C", 0.3333, 0.3333, 0.0659], ["C", 0.5, 0.6667, 0.0659], ["C", 0.5, 0.1667, 0.0659], ["C", 0.6667, 0.5, 0.0659], ["C", 0.8333, 0.8333, 0.0659], ["C", 0.6667, 1.0, 0.0659], ["C", 0.8333, 0.3333, 0.0659], ["C", 0.0, 0.6667, 0.0659], ["C", 0.0, 0.1667, 0.0659], ["Si", 0.1667, 0.5, 0.1056], ["Si", 0.3333, 0.8333, 0.1056], ["Si", 0.1667, 1.0, 0.1056], ["Si", 0.3333, 0.3333, 0.1056], ["Si", 0.5, 0.6667, 0.1056], ["Si", 0.5, 0.1667, 0.1056], ["Si", 0.6667, 0.5, 0.1056], ["Si", 0.8333, 0.8333, 0.1056], ["Si", 0.6667, 1.0, 0.1056], ["Si", 0.8333, 0.3333, 0.1056], ["Si", 0.0, 0.6667, 0.1056], ["Si", 0.0, 0.1667, 0.1056], ["C", 0.1667, 0.6667, 0.1189], ["C", 0.3333, 0.0, 0.1189], ["C", 0.1667, 0.1667, 0.1189], ["C", 0.3333, 0.5, 0.1189], ["C", 0.5, 0.8333, 0.1189], ["C", 0.5, 0.3333, 0.1189], ["C", 0.6667, 0.6667, 0.1189], ["C", 0.8333, 0.0, 0.1189], ["C", 0.6667, 0.1667, 0.1189], ["C", 0.8333, 0.5, 0.1189], ["C", 0.0, 0.8333, 0.1189], ["C", 0.0, 0.3333, 0.1189], ["Si", 0.1667, 0.6667, 0.1585], ["Si", 0.3333, 0.0, 0.1585], ["Si", 0.1667, 0.1667, 0.1585], ["Si", 0.3333, 0.5, 0.1585], ["Si", 0.5, 0.8333, 0.1585], ["Si", 0.5, 0.3333, 0.1585], ["Si", 0.6667, 0.6667, 0.1585], ["Si", 0.8333, 0.0, 0.1585], ["Si", 0.6667, 0.1667, 0.1585], ["Si", 0.8333, 0.5, 0.1585], ["Si", 0.0, 0.8333, 0.1585], ["Si", 0.0, 0.3333, 0.1585], ["C", 1.0, 0.5, 0.1716], ["C", 0.1667, 0.8333, 0.1716], ["C", 0.0, 0.0, 0.1716], ["C", 0.1667, 0.3333, 0.1716], ["C", 0.3333, 0.6667, 0.1716], ["C", 0.3333, 0.1667, 0.1716], ["C", 0.5, 0.5, 0.1716], ["C", 0.6667, 0.8333, 0.1716], ["C", 0.5, 1.0, 0.1716], ["C", 0.6667, 0.3333, 0.1716], ["C", 0.8333, 0.6667, 0.1716], ["C", 0.8333, 0.1667, 0.1716], ["Si", 1.0, 0.5, 0.2113], ["Si", 0.1667, 0.8333, 0.2113], ["Si", 0.0, 0.0, 0.2113], ["Si", 0.1667, 0.3333, 0.2113], ["Si", 0.3333, 0.6667, 0.2113], ["Si", 0.3333, 0.1667, 0.2113], ["Si", 0.5, 0.5, 0.2113], ["Si", 0.6667, 0.8333, 0.2113], ["Si", 0.5, 1.0, 0.2113], ["Si", 0.6667, 0.3333, 0.2113], ["Si", 0.8333, 0.6667, 0.2113], ["Si", 0.8333, 0.1667, 0.2113], ["C", 0.1667, 0.6667, 0.2245], ["C", 0.3333, 0.0, 0.2245], ["C", 0.1667, 0.1667, 0.2245], ["C", 0.3333, 0.5, 0.2245], ["C", 0.5, 0.8333, 0.2245], ["C", 0.5, 0.3333, 0.2245], ["C", 0.6667, 0.6667, 0.2245], ["C", 0.8333, 0.0, 0.2245], ["C", 0.6667, 0.1667, 0.2245], ["C", 0.8333, 0.5, 0.2245], ["C", 0.0, 0.8333, 0.2245], ["C", 0.0, 0.3333, 0.2245], ["H", 0.1667, 0.6667, 0.247], ["H", 0.3333, 0.0, 0.247], ["H", 0.1667, 0.1667, 0.247], ["H", 0.3333, 0.5, 0.247], ["H", 0.5, 0.8333, 0.247], ["H", 0.5, 0.3333, 0.247], ["H", 0.6667, 0.6667, 0.247], ["H", 0.8333, 0.0, 0.247], ["H", 0.6667, 0.1667, 0.247], ["H", 0.8333, 0.5, 0.247], ["H", 0.0, 0.8333, 0.247], ["H", 0.0, 0.3333, 0.247], ["O", 0.1445, 0.3078, 0.6103], ["O", 0.6576, 0.9864, 0.6576], ["O", 0.9546, 0.4249, 0.7069], ["O", 0.565, 0.0536, 0.7045], ["O", 0.9989, 0.7715, 0.922], ["Ga", 0.6659, 0.831, 0.6447], ["O", 0.5267, 0.6628, 0.6599], ["O", 0.6448, 0.4877, 0.6533], ["O", 0.4679, 0.7393, 0.7124], ["O", 0.0043, 0.9099, 0.8743], ["O", 0.5018, 0.992, 0.9661], ["Ga", 0.8931, 0.2081, 0.8837], ["O", 0.1524, 0.8124, 0.6103], ["O", 0.0732, 0.0923, 0.9171], ["Ga", 0.9761, 0.2755, 0.6991], ["O", 0.1762, 0.8014, 0.7175], ["Ge", 0.4959, 0.5068, 0.6438], ["Ge", 0.5421, 0.9139, 0.7256], ["Ge", 0.6041, 0.0228, 0.8958], ["O", 0.3044, 0.3595, 0.9213], ["Ga", 0.9667, 0.3204, 0.6283], ["O", 0.9851, 0.2279, 0.6614], ["O", 0.4109, 0.1007, 0.8026], ["O", 0.9094, 0.7526, 0.8253], ["O", 0.8873, 0.6194, 0.6933], ["O", 0.9876, 0.5102, 0.9649], ["O", 0.7196, 0.1941, 0.9111], ["O", 0.0185, 0.4895, 0.6088], ["Ge", 0.1349, 0.4818, 0.7807], ["Ge", 0.5196, 0.0071, 0.6443], ["O", 0.768, 0.4951, 0.751], ["O", 0.0068, 0.6285, 0.8636], ["Ge", 0.1155, 0.1614, 0.7809], ["Ge", 0.2619, 0.3175, 0.7367], ["O", 0.0018, 0.3119, 0.9154], ["O", 0.8267, 0.6573, 0.967], ["Ge", 0.2246, 0.7295, 0.6337], ["O", 0.6682, 0.3296, 0.966], ["O", 0.6909, 0.1801, 0.7792], ["Ga", 0.8879, 0.9537, 0.7337], ["O", 0.5416, 0.1736, 0.6576], ["O", 0.49, 0.4976, 0.6078], ["O", 0.8458, 0.8129, 0.76], ["Ge", 0.1556, 0.9182, 0.6926], ["Ge", 0.6977, 0.7516, 0.7833], ["O", 0.5073, 0.4899, 0.9646], ["O", 0.6472, 0.5927, 0.8034], ["O", 0.2135, 0.3633, 0.7746], ["O", 0.1328, 0.09, 0.6579], ["O", 0.6349, 0.3522, 0.698], ["Ge", 0.1218, 0.2719, 0.9316], ["Ge", 0.7389, 0.5182, 0.7159], ["Ga", 0.8268, 0.4756, 0.8831], ["Ge", 0.0346, 0.8, 0.8528], ["O", 0.2126, 0.1491, 0.7521], ["Ge", 0.762, 0.5751, 0.8266], ["O", 0.3339, 0.1844, 0.9656], ["O", 0.2691, 0.9987, 0.921], ["O", 0.6627, 0.3244, 0.6082], ["Ga", 0.9827, 0.8417, 0.6308], ["O", 0.8466, 0.3875, 0.6536], ["O", 0.8344, 0.1802, 0.9653], ["Ga", 0.7582, 0.0506, 0.7793], ["O", 0.8389, 0.4712, 0.8108], ["O", 0.6861, 0.6525, 0.7136], ["O", 0.5331, 0.6737, 0.764], ["Ga", 0.806, 0.387, 0.7742], ["O", 0.4893, 0.2118, 0.7422], ["O", 0.4972, 0.0043, 0.6085], ["O", 0.7057, 0.8976, 0.8021], ["Ga", 0.988, 0.4846, 0.8367], ["Ge", 0.5027, 0.8407, 0.9515], ["Ge", 0.4976, 0.1755, 0.7065], ["O", 0.8779, 0.0732, 0.704], ["O", 0.3214, 0.6771, 0.6108], ["Ge", 0.2308, 0.9784, 0.8065], ["O", 0.6632, 0.8256, 0.6078], ["Ge", 0.6682, 0.3455, 0.6437], ["O", 0.6518, 0.8335, 0.9653], ["O", 0.349, 0.6854, 0.9648], ["O", 0.16, 0.8582, 0.7774], ["Ge", 0.9388, 0.6253, 0.9454], ["O", 0.4739, 0.0537, 0.8794], ["O", 0.0392, 0.1983, 0.8636], ["O", 0.1525, 0.325, 0.7128], ["O", 0.8542, 0.8825, 0.6558], ["O", 0.019, 0.9561, 0.7051], ["O", 0.8309, 0.1691, 0.6088], ["O", 0.1487, 0.8257, 0.966], ["O", 0.3155, 0.0881, 0.6962], ["Ge", 0.9666, 0.5292, 0.6776], ["O", 0.1288, 0.5902, 0.6593], ["Ge", 0.111, 0.9359, 0.9411], ["O", 0.2049, 0.8804, 0.8368], ["Ge", 0.9651, 0.0469, 0.6731], ["O", 0.7052, 0.5037, 0.8599], ["O", 0.0852, 0.8196, 0.6617], ["Ge", 0.2298, 0.7959, 0.7515], ["O", 0.4352, 0.4395, 0.7278], ["O", 0.9465, 0.1045, 0.7663], ["O", 0.2858, 0.1596, 0.8718], ["O", 0.027, 0.0036, 0.6087], ["O", 0.1422, 0.5161, 0.8162], ["Ga", 0.79, 0.295, 0.9438], ["Ge", 0.4266, 0.3372, 0.9431], ["O", 0.8785, 0.354, 0.8635], ["Ge", 0.5285, 0.6297, 0.7288], ["O", 0.7372, 0.0274, 0.8745], ["Ge", 0.3871, 0.1304, 0.8975], ["O", 0.2233, 0.6321, 0.7587], ["O", 0.5089, 0.2892, 0.9161], ["O", 0.4255, 0.9168, 0.7539], ["O", 0.3528, 0.8655, 0.6561], ["O", 0.5122, 0.8618, 0.9155], ["O", 0.0224, 0.9933, 0.9653], ["O", 0.3281, 0.1755, 0.6097], ["O", 0.1326, 0.0746, 0.8097], ["O", 0.3347, 0.3567, 0.6545], ["Ga", 0.4971, 0.1092, 0.7704], ["O", 0.8502, 0.684, 0.6106], ["Ge", 0.1037, 0.0986, 0.8797], ["Ge", 0.2211, 0.2182, 0.6309], ["O", 0.1462, 0.3187, 0.9665], ["O", 0.7002, 0.9589, 0.7439], ["O", 0.9631, 0.3686, 0.7688], ["O", 0.8434, 0.4786, 0.9207]]}, "definitions": "The barrier for holes is the channel's valence edge less the insulator's, and that for electrons is the insulator's conduction edge less the channel's. By our own rule, the glass's valence edge passes over one filled level for every 20 anions, which in oxides usually puts it 0.2 to 0.7 eV under the highest, and with nitrogen can put it further. Its conduction edge passes over up to as many empty levels that are spread over fewer than ten atoms.", "run_times": ["r²SCAN and HSE06 on the channel's crystal (8 atoms): 8 s on 16 vCPUs (Intel Xeon).", "melt, quench and vibrations of the glass with PET-MAD, 6 runs (114 atoms): 1,743 to 1,894 s each on 4 vCPUs (AMD EPYC).", "r²SCAN relaxation of the glass in the DFT code, 6 runs (114 atoms): 150 to 1,273 s each on 16 vCPUs (Intel Xeon).", "levels of the glass in the DFT code, once with HSE06 and twice with dielectric-dependent PBE0, 6 runs (114 atoms): 797 to 2,028 s each on 16 vCPUs (AMD EPYC, Intel Xeon).", "melt and quench of the insulator on the channel with PET-MAD, 10 runs (294 atoms): 966 to 7,443 s each on 16 vCPUs (AMD EPYC, Intel Xeon).", "r²SCAN relaxation of the stack in the DFT code, 10 runs (390 atoms): 240 to 1,177 s each on 16 vCPUs (Intel Xeon)."]}